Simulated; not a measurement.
{"series": "dissociative adsorption, as the cover of the other sites changes (reaction: Si₃H₈(g) → Si₃H₇* + H*; crystal: Ge; face: (001)-2×1; at the two atoms of one dimer (bare Ge and bare Ge))", "what_changes": "the cover of the other sites", "about": "These values are gathered from the members' own records, and the series may have further members that aren't given here. A pair of members is compared in the methods that have both. The methods disagree on it if two put it in opposite orders, each by more than any stated margin, and it's otherwise too close to tell if one is within that margin. Signs are counted likewise. A percentage is null where the mean size is within the margin. Agreement between methods doesn't show that they're right.", "quantities": [{"quantity": "the barrier from the lowest earlier minimum on the surface to the saddle, in eV", "methods_and_checks": [{"for": ["H"], "about": "Plane-wave PAW DFT on slabs in the DFT code, with no zero-point terms. A learned potential proposed the structures, r²SCAN+rVV10 converged them, and any other method is a single point on those. This sort of step missed our check against measurements. Against 3 measured activation energies of hydrides' and HCl's sticking on Si(001) and Ge(001), with zero-point terms added and the lowest of our mechanisms for each, r²SCAN+rVV10 was off by 0.33 eV on average (98% of their mean size), and too low in each. On the same structures the error was 0.26 eV (77%) in HSE06-D3(BJ), 0.21 eV (62%) in rev-vdW-DF2, 0.19 eV (57%) in RPBE. An apparent activation energy of sticking is only a rough measure of the saddle's energy from the gas. RPBE has no dispersion term, so can put a state that dispersion binds, as it does a large adsorbed molecule, far too high. The methods' agreement is therefore also counted without it. A value “on a cluster” is a hybrid's on the slab, corrected to the named method on a cluster that is cut from it, and so isn't independent of that hybrid's."}, {"for": ["none"], "about": "Plane-wave PAW DFT on slabs in the DFT code, with no zero-point terms. A learned potential proposed the structures, r²SCAN+rVV10 converged them, and any other method is a single point on those. This sort of step missed our check against measurements. Against 3 measured activation energies of hydrides' and HCl's sticking on Si(001) and Ge(001), with zero-point terms added and the lowest of our mechanisms for each, r²SCAN+rVV10 was off by 0.33 eV on average (98% of their mean size), and too low in each. On the same structures the error was 0.26 eV (77%) in HSE06-D3(BJ), 0.21 eV (62%) in rev-vdW-DF2, 0.19 eV (57%) in RPBE. An apparent activation energy of sticking is only a rough measure of the saddle's energy from the gas. RPBE has no dispersion term, so can put a state that dispersion binds, as it does a large adsorbed molecule, far too high. The methods' agreement is therefore also counted without it."}], "members": [{"member": "H", "r²SCAN+rVV10": 0.39, "HSE06-D3(BJ)": 0.48, "rev-vdW-DF2": 0.55, "RPBE": 0.41, "ωB97M-V on a cluster": 0.62}, {"member": "none", "r²SCAN+rVV10": 0.49, "HSE06-D3(BJ)": 0.65, "rev-vdW-DF2": 0.56, "RPBE": 0.33}], "agreement": {"margin": 0.03, "all methods but RPBE and ωB97M-V on a cluster": {"on_each_member's_sign": {"agree": 2, "disagree": 0}, "on_each_pair's_order": {"agree": 0, "disagree": 0, "too_close_to_tell": 1}}, "all methods": {"on_each_member's_sign": {"agree": 2, "disagree": 0}, "on_each_pair's_order": {"agree": 0, "disagree": 1}}, "HSE06-D3(BJ) against r²SCAN+rVV10": {"on_each_member's_sign": {"agree": 2, "disagree": 0}, "on_each_pair's_order": {"agree": 1, "disagree": 0}, "mean_difference": 0.125, "mean_absolute_difference_as_percent_of_the_mean_size": 28.4, "mean_absolute_difference_in_changes_between_members_as_percent_of_their_mean_size": 70.0}, "rev-vdW-DF2 against r²SCAN+rVV10": {"on_each_member's_sign": {"agree": 2, "disagree": 0}, "on_each_pair's_order": {"agree": 0, "disagree": 0, "too_close_to_tell": 1}, "mean_difference": 0.115, "mean_absolute_difference_as_percent_of_the_mean_size": 26.1, "mean_absolute_difference_in_changes_between_members_as_percent_of_their_mean_size": 90.0}, "RPBE against r²SCAN+rVV10": {"on_each_member's_sign": {"agree": 2, "disagree": 0}, "on_each_pair's_order": {"agree": 0, "disagree": 1}, "mean_difference": -0.07, "mean_absolute_difference_as_percent_of_the_mean_size": 20.5, "mean_absolute_difference_in_changes_between_members_as_percent_of_their_mean_size": 180.0}}}, {"quantity": "the largest rise on the whole way from the reactants to the products, any desorption included, in eV", "methods_and_checks": [{"for": ["H"], "about": "Plane-wave PAW DFT on slabs in the DFT code, with no zero-point terms. A learned potential proposed the structures, r²SCAN+rVV10 converged them, and any other method is a single point on those. This sort of step missed our check against measurements. Against 3 measured activation energies of hydrides' and HCl's sticking on Si(001) and Ge(001), with zero-point terms added and the lowest of our mechanisms for each, r²SCAN+rVV10 was off by 0.33 eV on average (98% of their mean size), and too low in each. On the same structures the error was 0.26 eV (77%) in HSE06-D3(BJ), 0.21 eV (62%) in rev-vdW-DF2, 0.19 eV (57%) in RPBE. An apparent activation energy of sticking is only a rough measure of the saddle's energy from the gas. RPBE has no dispersion term, so can put a state that dispersion binds, as it does a large adsorbed molecule, far too high. The methods' agreement is therefore also counted without it. A value “on a cluster” is a hybrid's on the slab, corrected to the named method on a cluster that is cut from it, and so isn't independent of that hybrid's."}, {"for": ["none"], "about": "Plane-wave PAW DFT on slabs in the DFT code, with no zero-point terms. A learned potential proposed the structures, r²SCAN+rVV10 converged them, and any other method is a single point on those. This sort of step missed our check against measurements. Against 3 measured activation energies of hydrides' and HCl's sticking on Si(001) and Ge(001), with zero-point terms added and the lowest of our mechanisms for each, r²SCAN+rVV10 was off by 0.33 eV on average (98% of their mean size), and too low in each. On the same structures the error was 0.26 eV (77%) in HSE06-D3(BJ), 0.21 eV (62%) in rev-vdW-DF2, 0.19 eV (57%) in RPBE. An apparent activation energy of sticking is only a rough measure of the saddle's energy from the gas. RPBE has no dispersion term, so can put a state that dispersion binds, as it does a large adsorbed molecule, far too high. The methods' agreement is therefore also counted without it."}], "members": [{"member": "H", "r²SCAN+rVV10": 0.39, "HSE06-D3(BJ)": 0.48, "rev-vdW-DF2": 0.55, "RPBE": 0.81, "ωB97M-V on a cluster": 0.62}, {"member": "none", "r²SCAN+rVV10": 0.49, "HSE06-D3(BJ)": 0.65, "rev-vdW-DF2": 0.56, "RPBE": 0.82}], "agreement": {"margin": 0.03, "all methods but RPBE and ωB97M-V on a cluster": {"on_each_member's_sign": {"agree": 2, "disagree": 0}, "on_each_pair's_order": {"agree": 0, "disagree": 0, "too_close_to_tell": 1}}, "all methods": {"on_each_member's_sign": {"agree": 2, "disagree": 0}, "on_each_pair's_order": {"agree": 0, "disagree": 0, "too_close_to_tell": 1}}, "HSE06-D3(BJ) against r²SCAN+rVV10": {"on_each_member's_sign": {"agree": 2, "disagree": 0}, "on_each_pair's_order": {"agree": 1, "disagree": 0}, "mean_difference": 0.125, "mean_absolute_difference_as_percent_of_the_mean_size": 28.4, "mean_absolute_difference_in_changes_between_members_as_percent_of_their_mean_size": 70.0}, "rev-vdW-DF2 against r²SCAN+rVV10": {"on_each_member's_sign": {"agree": 2, "disagree": 0}, "on_each_pair's_order": {"agree": 0, "disagree": 0, "too_close_to_tell": 1}, "mean_difference": 0.115, "mean_absolute_difference_as_percent_of_the_mean_size": 26.1, "mean_absolute_difference_in_changes_between_members_as_percent_of_their_mean_size": 90.0}, "RPBE against r²SCAN+rVV10": {"on_each_member's_sign": {"agree": 2, "disagree": 0}, "on_each_pair's_order": {"agree": 0, "disagree": 0, "too_close_to_tell": 1}, "mean_difference": 0.375, "mean_absolute_difference_as_percent_of_the_mean_size": 85.2, "mean_absolute_difference_in_changes_between_members_as_percent_of_their_mean_size": 90.0}}}, {"quantity": "the saddle's energy from the gas, in eV", "methods_and_checks": [{"for": ["H"], "about": "Plane-wave PAW DFT on slabs in the DFT code, with no zero-point terms. A learned potential proposed the structures, r²SCAN+rVV10 converged them, and any other method is a single point on those. This sort of step missed our check against measurements. Against 3 measured activation energies of hydrides' and HCl's sticking on Si(001) and Ge(001), with zero-point terms added and the lowest of our mechanisms for each, r²SCAN+rVV10 was off by 0.33 eV on average (98% of their mean size), and too low in each. On the same structures the error was 0.26 eV (77%) in HSE06-D3(BJ), 0.21 eV (62%) in rev-vdW-DF2, 0.19 eV (57%) in RPBE. An apparent activation energy of sticking is only a rough measure of the saddle's energy from the gas. RPBE has no dispersion term, so can put a state that dispersion binds, as it does a large adsorbed molecule, far too high. The methods' agreement is therefore also counted without it. A value “on a cluster” is a hybrid's on the slab, corrected to the named method on a cluster that is cut from it, and so isn't independent of that hybrid's."}, {"for": ["none"], "about": "Plane-wave PAW DFT on slabs in the DFT code, with no zero-point terms. A learned potential proposed the structures, r²SCAN+rVV10 converged them, and any other method is a single point on those. This sort of step missed our check against measurements. Against 3 measured activation energies of hydrides' and HCl's sticking on Si(001) and Ge(001), with zero-point terms added and the lowest of our mechanisms for each, r²SCAN+rVV10 was off by 0.33 eV on average (98% of their mean size), and too low in each. On the same structures the error was 0.26 eV (77%) in HSE06-D3(BJ), 0.21 eV (62%) in rev-vdW-DF2, 0.19 eV (57%) in RPBE. An apparent activation energy of sticking is only a rough measure of the saddle's energy from the gas. RPBE has no dispersion term, so can put a state that dispersion binds, as it does a large adsorbed molecule, far too high. The methods' agreement is therefore also counted without it."}], "members": [{"member": "H", "r²SCAN+rVV10": -0.2, "HSE06-D3(BJ)": -0.37, "rev-vdW-DF2": -0.01, "RPBE": 0.81, "ωB97M-V on a cluster": -0.15}, {"member": "none", "r²SCAN+rVV10": -0.26, "HSE06-D3(BJ)": -0.42, "rev-vdW-DF2": -0.07, "RPBE": 0.82}], "agreement": {"margin": 0.03, "all methods but RPBE and ωB97M-V on a cluster": {"on_each_member's_sign": {"agree": 1, "disagree": 0, "too_close_to_tell": 1}, "on_each_pair's_order": {"agree": 1, "disagree": 0}}, "all methods": {"on_each_member's_sign": {"agree": 0, "disagree": 2}, "on_each_pair's_order": {"agree": 0, "disagree": 0, "too_close_to_tell": 1}}, "HSE06-D3(BJ) against r²SCAN+rVV10": {"on_each_member's_sign": {"agree": 2, "disagree": 0}, "on_each_pair's_order": {"agree": 1, "disagree": 0}, "mean_difference": -0.165, "mean_absolute_difference_as_percent_of_the_mean_size": 71.7, "mean_absolute_difference_in_changes_between_members_as_percent_of_their_mean_size": 16.7}, "rev-vdW-DF2 against r²SCAN+rVV10": {"on_each_member's_sign": {"agree": 1, "disagree": 0, "too_close_to_tell": 1}, "on_each_pair's_order": {"agree": 1, "disagree": 0}, "mean_difference": 0.19, "mean_absolute_difference_as_percent_of_the_mean_size": 82.6, "mean_absolute_difference_in_changes_between_members_as_percent_of_their_mean_size": 0.0}, "RPBE against r²SCAN+rVV10": {"on_each_member's_sign": {"agree": 0, "disagree": 2}, "on_each_pair's_order": {"agree": 0, "disagree": 0, "too_close_to_tell": 1}, "mean_difference": 1.04, "mean_absolute_difference_as_percent_of_the_mean_size": 454.3, "mean_absolute_difference_in_changes_between_members_as_percent_of_their_mean_size": 116.7}}}, {"quantity": "the adsorption energy, in eV", "methods_and_checks": [{"for": ["H"], "about": "Plane-wave PAW DFT on slabs in the DFT code, with no zero-point terms. A learned potential proposed the structures, r²SCAN+rVV10 converged them, and any other method is a single point on those. This sort of step missed our check against measurements. Against 3 measured activation energies of hydrides' and HCl's sticking on Si(001) and Ge(001), with zero-point terms added and the lowest of our mechanisms for each, r²SCAN+rVV10 was off by 0.33 eV on average (98% of their mean size), and too low in each. On the same structures the error was 0.26 eV (77%) in HSE06-D3(BJ), 0.21 eV (62%) in rev-vdW-DF2, 0.19 eV (57%) in RPBE. An apparent activation energy of sticking is only a rough measure of the saddle's energy from the gas. RPBE has no dispersion term, so can put a state that dispersion binds, as it does a large adsorbed molecule, far too high. The methods' agreement is therefore also counted without it. A value “on a cluster” is a hybrid's on the slab, corrected to the named method on a cluster that is cut from it, and so isn't independent of that hybrid's."}, {"for": ["none"], "about": "Plane-wave PAW DFT on slabs in the DFT code, with no zero-point terms. A learned potential proposed the structures, r²SCAN+rVV10 converged them, and any other method is a single point on those. This sort of step missed our check against measurements. Against 3 measured activation energies of hydrides' and HCl's sticking on Si(001) and Ge(001), with zero-point terms added and the lowest of our mechanisms for each, r²SCAN+rVV10 was off by 0.33 eV on average (98% of their mean size), and too low in each. On the same structures the error was 0.26 eV (77%) in HSE06-D3(BJ), 0.21 eV (62%) in rev-vdW-DF2, 0.19 eV (57%) in RPBE. An apparent activation energy of sticking is only a rough measure of the saddle's energy from the gas. RPBE has no dispersion term, so can put a state that dispersion binds, as it does a large adsorbed molecule, far too high. The methods' agreement is therefore also counted without it."}], "members": [{"member": "H", "r²SCAN+rVV10": -0.59, "HSE06-D3(BJ)": -0.85, "rev-vdW-DF2": -0.56, "RPBE": 0.4, "ωB97M-V on a cluster": -0.77}, {"member": "none", "r²SCAN+rVV10": -0.75, "HSE06-D3(BJ)": -1.07, "rev-vdW-DF2": -0.63, "RPBE": 0.49}], "agreement": {"margin": 0.03, "all methods but RPBE and ωB97M-V on a cluster": {"on_each_member's_sign": {"agree": 2, "disagree": 0}, "on_each_pair's_order": {"agree": 1, "disagree": 0}}, "all methods": {"on_each_member's_sign": {"agree": 0, "disagree": 2}, "on_each_pair's_order": {"agree": 0, "disagree": 1}}, "HSE06-D3(BJ) against r²SCAN+rVV10": {"on_each_member's_sign": {"agree": 2, "disagree": 0}, "on_each_pair's_order": {"agree": 1, "disagree": 0}, "mean_difference": -0.29, "mean_absolute_difference_as_percent_of_the_mean_size": 43.3, "mean_absolute_difference_in_changes_between_members_as_percent_of_their_mean_size": 37.5}, "rev-vdW-DF2 against r²SCAN+rVV10": {"on_each_member's_sign": {"agree": 2, "disagree": 0}, "on_each_pair's_order": {"agree": 1, "disagree": 0}, "mean_difference": 0.075, "mean_absolute_difference_as_percent_of_the_mean_size": 11.2, "mean_absolute_difference_in_changes_between_members_as_percent_of_their_mean_size": 56.3}, "RPBE against r²SCAN+rVV10": {"on_each_member's_sign": {"agree": 0, "disagree": 2}, "on_each_pair's_order": {"agree": 0, "disagree": 1}, "mean_difference": 1.11, "mean_absolute_difference_as_percent_of_the_mean_size": 166.4, "mean_absolute_difference_in_changes_between_members_as_percent_of_their_mean_size": 156.2}}}, {"quantity": "the reaction energy, in eV", "methods_and_checks": [{"for": ["H"], "about": "Plane-wave PAW DFT on slabs in the DFT code, with no zero-point terms. A learned potential proposed the structures, r²SCAN+rVV10 converged them, and any other method is a single point on those. This sort of step missed our check against measurements. Against 3 measured activation energies of hydrides' and HCl's sticking on Si(001) and Ge(001), with zero-point terms added and the lowest of our mechanisms for each, r²SCAN+rVV10 was off by 0.33 eV on average (98% of their mean size), and too low in each. On the same structures the error was 0.26 eV (77%) in HSE06-D3(BJ), 0.21 eV (62%) in rev-vdW-DF2, 0.19 eV (57%) in RPBE. An apparent activation energy of sticking is only a rough measure of the saddle's energy from the gas. RPBE has no dispersion term, so can put a state that dispersion binds, as it does a large adsorbed molecule, far too high. The methods' agreement is therefore also counted without it. A value “on a cluster” is a hybrid's on the slab, corrected to the named method on a cluster that is cut from it, and so isn't independent of that hybrid's."}, {"for": ["none"], "about": "Plane-wave PAW DFT on slabs in the DFT code, with no zero-point terms. A learned potential proposed the structures, r²SCAN+rVV10 converged them, and any other method is a single point on those. This sort of step missed our check against measurements. Against 3 measured activation energies of hydrides' and HCl's sticking on Si(001) and Ge(001), with zero-point terms added and the lowest of our mechanisms for each, r²SCAN+rVV10 was off by 0.33 eV on average (98% of their mean size), and too low in each. On the same structures the error was 0.26 eV (77%) in HSE06-D3(BJ), 0.21 eV (62%) in rev-vdW-DF2, 0.19 eV (57%) in RPBE. An apparent activation energy of sticking is only a rough measure of the saddle's energy from the gas. RPBE has no dispersion term, so can put a state that dispersion binds, as it does a large adsorbed molecule, far too high. The methods' agreement is therefore also counted without it."}], "members": [{"member": "H", "r²SCAN+rVV10": -1.98, "HSE06-D3(BJ)": -2.2, "rev-vdW-DF2": -1.57, "RPBE": -0.76, "ωB97M-V on a cluster": -2.15}, {"member": "none", "r²SCAN+rVV10": -1.97, "HSE06-D3(BJ)": -2.17, "rev-vdW-DF2": -1.53, "RPBE": -0.64}], "agreement": {"margin": 0.03, "all methods but RPBE and ωB97M-V on a cluster": {"on_each_member's_sign": {"agree": 2, "disagree": 0}, "on_each_pair's_order": {"agree": 0, "disagree": 0, "too_close_to_tell": 1}}, "all methods": {"on_each_member's_sign": {"agree": 2, "disagree": 0}, "on_each_pair's_order": {"agree": 0, "disagree": 0, "too_close_to_tell": 1}}, "HSE06-D3(BJ) against r²SCAN+rVV10": {"on_each_member's_sign": {"agree": 2, "disagree": 0}, "on_each_pair's_order": {"agree": 0, "disagree": 0, "too_close_to_tell": 1}, "mean_difference": -0.21, "mean_absolute_difference_as_percent_of_the_mean_size": 10.6, "mean_absolute_difference_in_changes_between_members_as_percent_of_their_mean_size": null}, "rev-vdW-DF2 against r²SCAN+rVV10": {"on_each_member's_sign": {"agree": 2, "disagree": 0}, "on_each_pair's_order": {"agree": 0, "disagree": 0, "too_close_to_tell": 1}, "mean_difference": 0.425, "mean_absolute_difference_as_percent_of_the_mean_size": 21.5, "mean_absolute_difference_in_changes_between_members_as_percent_of_their_mean_size": null}, "RPBE against r²SCAN+rVV10": {"on_each_member's_sign": {"agree": 2, "disagree": 0}, "on_each_pair's_order": {"agree": 0, "disagree": 0, "too_close_to_tell": 1}, "mean_difference": 1.27, "mean_absolute_difference_as_percent_of_the_mean_size": 64.6, "mean_absolute_difference_in_changes_between_members_as_percent_of_their_mean_size": null}}}]}